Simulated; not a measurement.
{"formula": "Sc3GaO", "space_group": "Pm-3m", "property": "orbital make-up of the electronic states", "method": {"name": "r²SCAN, with Löwdin's projections of the states", "program": "our DFT code", "known_error": "In our tests on 61 crystals, our DFT code and VASP agreed within 0.05 eV on a centre and 1 point on a share nine times in ten, but another choice of orbitals often changes a share by 10 to 60% of itself, and typically moves a centre by 0.1 eV, or by 0.3 for an early metal's d and 0.7 for a metal's p."}, "notes": ["Our DFT code projects the states on free atoms' orbitals, made orthogonal by Löwdin's method, and our own script averages over energy, so counts and shares are approximate.", "A shell's centre is the mean energy of the middle 80% of its filled states, over all its element's atoms, and its marks are the means around their 10% and 90% points. Its count includes its share of the bonds, so a formally empty shell has one too.", "What a shell has below the lowest energy that is counted, as in the 2s bands of N, O and F, is left out, so its count can be short.", "Energies are from the Fermi level, and states are counted down to −12 eV, or −17 for Ga 4s. A shell may have gaps between its marks, so its centre is a mean and needn't be a level. Weight in a distant band can pull a mark far out, and the centre too.", "Densities of states are of both spins, and are converged to about 5%, except beside narrow peaks and in dips. Those at the Fermi level are averaged over about 0.1 eV, so beside a steep edge they take in its tail.", "The rest of the states lies in shells that aren't named, such as most elements' outer s, or in no orbital, as between the atoms. Most metals' empty p shells aren't projected on, so their neighbours' counts and shares take in part of that weight.", "The d shell of Sc is wide enough to take in part of the neighbours' states, so its weight in the filled states and at the Fermi level can be too high."], "structure": {"cell": {"a": 4.337}, "sites": [["Sc", "3c", 0, 0.5, 0.5], ["Ga", "1a", 0, 0, 0], ["O", "1b", 0.5, 0.5, 0.5]], "relaxed_in": "r²SCAN", "starting_structure": "a calculated one, made by putting other elements into a structure from the Materials Project or the Crystallography Open Database and relaxing it with the learned potential PET-OMat"}, "values": {"filled_shells": {"Sc 3d": {"electrons_per_atom": 1.9, "centre_eV": -2.28, "lower_mark_eV": -7.3, "upper_mark_eV": -0.2}, "Ga 4s": {"electrons_per_atom": 1.2, "centre_eV": -6.99, "lower_mark_eV": -8.1, "upper_mark_eV": -5.8}, "Ga 4p": {"electrons_per_atom": 2.8, "centre_eV": -2.44, "lower_mark_eV": -3.8, "upper_mark_eV": -1.7}, "O 2p": {"electrons_per_atom": 4.9, "centre_eV": -7.37, "lower_mark_eV": -8.2, "upper_mark_eV": -6.7}}, "states_at_the_fermi_level_per_eV_per_atom": 0.58, "mean_states_per_eV_per_atom_in_ranges_from_the_fermi_level": {"−1.5 to 0 eV": 0.3, "−0.3 to 0 eV": 0.51, "0 to 0.3 eV": 0.71, "0 to 1.5 eV": 1.02}, "shares_at_the_fermi_level_percent": {"Sc 3d": 92, "O 2p": 1, "Ga 4p": 1, "the rest": 6}, "states_at_the_fermi_level_per_eV_per_atom_of_its_element": {"Sc 3d": 0.9, "Ga 4s": 0.0, "Ga 4p": 0.019, "O 2p": 0.04}}, "ground_state": {"method": "r²SCAN", "program": "our DFT code", "energy_above_hull_meV_per_atom": 0, "magnetic_order": "none"}, "notes_on_the_results": {"notes": ["Within 1.5 eV of the Fermi level the density of states, per eV and atom and averaged over about 0.1 eV, is highest (1.85) at +1.00 eV. It stays above half of that from +0.48 to +1.18 eV. Within 1.5 eV of the Fermi level it is lowest (0.054) at −1.20 eV."]}, "run_times": {"this_property": ["Our DFT code, r²SCAN single point with density of states (5 atoms, 8×8×8 k-mesh, 15×15×15 k-mesh for the density of states): 8 s on 4 vCPUs (AMD EPYC)."]}}